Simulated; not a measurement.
{"formula": "TiIrPtAl", "space_group": "I-4m2", "property": "plasma frequency and Fermi velocity", "method": {"name": "r²SCAN", "program": "The DFT code and BoltzTraP2 26.3.1", "known_error": "In our tests on 28 metals, its plasma frequencies missed the measured ones by 13% in the median and were mostly too high, most of all in the magnets Fe and FeSn, at 1.7 and 2.6 times the measured."}, "notes": ["BoltzTraP2 interpolated the bands from 851 irreducible k-points. The sums over the Fermi surface are at 300 K, without spin–orbit coupling. The plasma frequency is Drude's, unscreened. All electrons are taken to have one mean free path λ, which isn't calculated. Correlations that make electrons heavier are left out."], "structure": {"cell": {"a": 4.007, "c": 7.249}, "sites": [["Ti", "2a", 0, 0, 0], ["Ir", "2c", 0, 0.5, 0.25], ["Pt", "2d", 0, 0.5, 0.75], ["Al", "2b", 0, 0, 0.5]], "relaxed_in": "r²SCAN", "starting_structure": "a calculated one from the Alexandria database"}, "values": {"plasma_frequency_eV": 2.36, "rms_fermi_velocity_1e5_m_per_s": 4.83, "resistivity_times_mean_free_path_1e-16_ohm_m2": 45.2, "lowest_plasma_frequency_eV": 1.6, "highest_plasma_frequency_eV": 3.4, "resistivity_times_mean_free_path_along_best_axis_1e-16_ohm_m2": 23.0, "resistivity_times_mean_free_path_along_worst_axis_1e-16_ohm_m2": 87.1}, "ground_state": {"method": "r²SCAN", "program": "dft", "energy_above_hull_meV_per_atom": 8, "magnetic_order": "none"}, "notes_on_the_results": {"notes": ["The plasma frequency is 1.60 eV in the ab plane and 3.40 along c, with a root mean square of 2.36. On their own k-mesh, these sums have 0.13 states per eV and atom at the Fermi level.", "The resistivity times λ is 87.1 × 10⁻¹⁶ Ω m² in the ab plane and 23.0 along c, with a harmonic mean of 45.2."]}, "run_times": {"this_property": ["r²SCAN single point with band energies, 5 runs (4 atoms, 800 k-points): from 12 s (bands at 163 k-points) to 22 s (bands at 851 k-points) on 4 vCPUs (AMD EPYC), summing to 82 s.", "BoltzTraP2, band interpolation and Boltzmann transport, 3 runs (4 atoms, 4 bands): from 7 s (163 irreducible k-points) to 9 s (851 irreducible k-points) on 4 vCPUs (Intel Xeon), summing to 23 s.", "Together these used 7.0 vCPU-minutes."]}}